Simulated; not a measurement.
{"formula": "MgMn2Te4", "space_group": "Fd-3m", "property": "lattice thermal conductivity", "of": {"temperature_K": 300}, "method": {"name": "the phonons' Boltzmann equation with three-phonon, four-phonon and isotope scattering but none by electrons or spins, and wave-like tunnelling between branches, on forces from r²SCAN+rVV10", "program": "The DFT code, phono3py 4.13 and FourPhonon 1.3, with our own scripts for the force constants", "known_error": "In our test on six metals, against the lattice's part in published calculations that have the electrons' scattering, three came within 15% and three were about 2 to 4 times too high, and four carbides and nitrides that we checked for their high values were 4 to 9 times too high."}, "notes": ["The crystal is taken as perfectly ordered, and any mixing of its elements on one kind of site, as in a solid solution, would usually lower the conductivity, and greatly if their masses differ widely.", "The conductivity is a mean over directions, for the perfect lattice as it is at 0 K, whether or not that survives to this temperature.", "The force constants were fitted to the forces in 44 randomly displaced supercells, without the long-range forces of Born charges, which need a gap.", "The forces are those of the ferromagnetic state that was calculated, at 0 K. Heat that the spins carry is left out, and so is their scattering of phonons. That scattering would lower the lattice's part, above all where the spins are disordered.", "The strongest bonds set the cubic forces' share, which says little of a loosely held atom.", "The carriers' medians are weighted by the heat that each mode carries, and that of the free path needn't be the product of the other two. These medians follow whichever modes still carry the heat, so more scattering can raise them.", "Branches are counted from the lowest at each wavevector.", "The phonons' mesh has 729 wavevectors, and a listed mode's share of the heat is that of all its equivalent wavevectors together. The modes nearest Γ also stand for the longer waves that the mesh misses, so their shares, and those of the lowest frequencies, depend on the mesh.", "Tunnelling between branches is in the conductivity, and is left out of the shares of the heat and of the medians.", "The heat capacity and the diffusivity too are the vibrations' alone.", "The supercells' electrons are smeared by 0.2 eV, which weakens any anomaly that comes from the Fermi surface.", "Wavevectors q are in the reciprocal axes of the conventional cell.", "The values leave out spin–orbit coupling.", "The remaining notes are on the crystal's structure and ground state.", "r²SCAN+rVV10 can give a metal moments that are too large, or that the real one lacks, and can choose the wrong order."], "caution": "Some of these results are doubtful; see the notes after them.", "structure": {"origin_choice": 2, "cell": {"a": 11.702}, "sites": [["Mg", "8a", 0.125, 0.125, 0.125], ["Mn", "16d", 0.5, 0.5, 0.5], ["Te", "32e", 0.2607, 0.2607, 0.2607]], "relaxed_in": "r²SCAN+rVV10", "starting_structure": "a calculated one from the Open Quantum Materials Database"}, "values": {"conductivity_W_per_m_K": 2.8, "isotopically_pure_conductivity_W_per_m_K": 2.8, "conductivity_in_100_nm_grains_W_per_m_K": 1.8, "frequency_below_which_heat_is_carried_in_100_nm_grains_cm-1": {"50%": 42, "90%": 84}, "percent_of_heat_by_the_lowest_three_branches_in_100_nm_grains": 52, "lattice_thermal_diffusivity_mm2_per_s": 2.0, "isochoric_heat_capacity_MJ_per_m3_K": 1.39, "heat_carriers": {"median_free_path_nm": 46, "median_speed_km_per_s": 1.6, "median_lifetime_ps": 24, "percent_of_heat_capacity_that_carries_half_the_heat": 1.2}, "frequency_below_which_heat_is_carried_cm-1": {"50%": 31, "90%": 73}, "percent_of_heat_by_frequency_cm-1": {"0 to 20": 31, "20 to 30": 16, "30 to 40": 18, "40 to 50": 4, "50 to 60": 10, "60 to 70": 9, "70 to 80": 6, "80 to 90": 2, "90 to 100": 2, "over 100": 3}, "percent_of_heat_by_branch": {"1": 17, "2": 28, "3": 22, "4": 0, "5": 4, "6": 7, "7 to 42": 21}, "modes_that_carry_the_most_heat": [{"branch": 3, "at": "q = (1/9, 1/9, 1/9)", "equivalent_wavevectors": 8, "frequency_cm-1": 20, "speed_km_per_s": 3.6, "lifetime_ps": 97, "percent_of_heat": 9.5}, {"branch": 3, "at": "q = (1/3, 1/9, 1/9)", "equivalent_wavevectors": 24, "frequency_cm-1": 35, "speed_km_per_s": 2.9, "lifetime_ps": 25, "percent_of_heat": 3.5}, {"branch": 2, "at": "q = (2/9, 2/9, 0)", "equivalent_wavevectors": 12, "frequency_cm-1": 16, "speed_km_per_s": 1.8, "lifetime_ps": 110, "percent_of_heat": 3.4}, {"branch": 2, "at": "q = (2/9, 0, 0)", "equivalent_wavevectors": 6, "frequency_cm-1": 12, "speed_km_per_s": 1.8, "lifetime_ps": 180, "percent_of_heat": 3.1}, {"branch": 1, "at": "q = (2/9, 0, 0)", "equivalent_wavevectors": 6, "frequency_cm-1": 12, "speed_km_per_s": 1.8, "lifetime_ps": 180, "percent_of_heat": 3.1}, {"branch": 2, "at": "q = (1/3, 1/9, 1/9)", "equivalent_wavevectors": 24, "frequency_cm-1": 17, "speed_km_per_s": 1.6, "lifetime_ps": 71, "percent_of_heat": 3.0}, {"branch": 3, "at": "q = (2/9, 0, 0)", "equivalent_wavevectors": 6, "frequency_cm-1": 20, "speed_km_per_s": 3.1, "lifetime_ps": 58, "percent_of_heat": 3.0}, {"branch": 3, "at": "q = (2/9, 2/9, 0)", "equivalent_wavevectors": 12, "frequency_cm-1": 31, "speed_km_per_s": 3.0, "lifetime_ps": 34, "percent_of_heat": 2.9}], "heat_capacity_weighted_anharmonic_linewidth_percent_of_frequency": 1.9, "cubic_forces_at_classical_thermal_displacements_percent_of_harmonic": 24, "four_phonon_percent_of_heat_carrying_phonons_scattering": 11, "tunnelling_percent_of_conductivity": 5}, "ground_state": {"method": "r²SCAN+rVV10", "program": "dft", "energy_above_hull_meV_per_atom": 67, "magnetic_order": "ferromagnetic"}, "notes_on_the_results": {"notes": ["Its phonons live so long that scattering by electrons, which is left out, may well dominate. So the conductivity may be several times too high, and fall too fast with temperature.", "In r²SCAN+rVV10 the crystal has no gap, or one of under 0.1 eV. Heat that electrons carry, which is most of a good metal's, is left out, and so is their scattering of phonons. In our test, InAs, InSb and black phosphorus, whose calculated gaps are under 0.1 eV, came within 13% of their measured conductivities. Cu, TiC and θ-TaN came within 15% of the lattice's part in published calculations that have that scattering, but W was 4 times as high. Al was about 2 to 3.5 times as high as published even without it. TiN, HfN, TaC and NbC, which were checked for their high values, were 4 to 9 times as high as published lattice parts.", "The conductivity would be 14% higher without four-phonon scattering, and 1% lower in the relaxation-time approximation.", "Our own correction for the longest sound waves, which phono3py's mesh samples poorly, gives 11% of the conductivity.", "The grains' walls are taken to scatter every phonon. The conductivity in grains includes 0.12 W/(m K) of tunnelling, which was calculated again with the walls' scattering added to the modes' widths.", "Tunnelling isn't calculated again for the mean values without four-phonon scattering and with one isotope of each element, but is held at 0.13 W/(m K).", "By the fitted force constants, the lowest optical mode at Γ is 48 cm⁻¹, with 78% of its kinetic energy on Te and 22% on Mn; and the lowest mode of the waves that double the cell, at L, is 27 cm⁻¹, moving the atoms mostly across the wavevector, with 80% of its kinetic energy on Te and 18% on Mn. Under 40 cm⁻¹ the fit can be off by tens of cm⁻¹, and can hide a weak instability. A mode can be low because its atoms are heavy, so these shares needn't show which atom is held most loosely.", "A separate calculation of its harmonic spectrum, by frozen waves, found no imaginary mode at its own wavevectors.", "The remaining notes are on the crystal's structure and ground state.", "The Mn ions lie on a symmetry axis and, by a rough count from the net moment, may have their d level partly filled, and no run started from a Jahn–Teller distortion that alternates from ion to ion. So r²SCAN+rVV10 could have missed a gap that needs such a distortion, or an order of the orbitals or charges."]}, "run_times": {"this_property": ["Drawing of randomly displaced supercells: 1 s on 4 vCPUs (AMD EPYC).", "r²SCAN+rVV10 single point, 48 runs (spin-polarised): from 46 s (42 atoms, 18 k-points) to 7.1 min (70 atoms, 12 k-points) on 16 vCPUs, summing to 2.0 h.", "phono3py and FourPhonon, phonon Boltzmann transport with three-phonon scattering and randomly sampled four-phonon processes, after a fit of force constants to given forces (14 atoms, 729 three-phonon q-points): 69 s on 16 vCPUs (AMD EPYC).", "Together these used 32 vCPU-hours."]}}